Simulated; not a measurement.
{"formula": "Sc4Co3Ni", "space_group": "P4/mmm", "property": "electric field gradients and quadrupole couplings", "method": {"name": "r²SCAN", "program": "our DFT code", "known_error": "In our tests on 74 crystals, none a known magnet or with a U, 83 quadrupole couplings lay typically 10% from the measured ones, but small ones can be far off, and in four salts with nearly degenerate d orbitals Fe's Mössbauer splittings were mostly 1.6 to 3 times too large."}, "notes": ["The gradients are for atoms at rest. Vzz is the tensor's principal value of largest size. A coupling is the size of eQVzz/h, for the isotope's tabulated quadrupole moment Q (Stone, IAEA, INDC(NDS)-0833, 2021). A site's number counts its element's sites in the structure's order.", "The gradient at Ni is less sure than the known error says. In our repeats of gradients over 0.3 × 10²¹ V/m² that passed our other checks, our DFT code's and VASP's sizes differed by over a quarter at 17 of 48 sites of Ni and 12 of 44 of Ir, against 4% of all others.", "The gradients are those of the magnetic state, whose order, uneven filling of the orbitals or slight distortion can give a site a gradient or an asymmetry that the structure's symmetry forbids. Where it makes a site's atoms differ, the largest is given. An NQR line leaves out the hyperfine field of that order, which would split it.", "The remaining notes are on the crystal's structure and ground state.", "r²SCAN can give a metal moments that are too large, or that the real one lacks, and can choose the wrong order."], "caution": "Some of these results are doubtful; see the notes after them.", "values": {"sites": {"Sc": {"Vzz_1e21_V_per_m2": -0.17, "asymmetry": 0.64, "Vzz_axis": "at right angles to c", "isotope": "45Sc", "quadrupole_coupling_size_MHz": 0.909, "highest_NQR_line_MHz": 0.186}, "Co1": {"Vzz_1e21_V_per_m2": -0.24, "asymmetry": 0.0, "isotope": "59Co", "quadrupole_coupling_size_MHz": 2.44, "highest_NQR_line_MHz": 0.522}, "Co2": {"Vzz_1e21_V_per_m2": -2.08, "asymmetry": 0.0, "isotope": "59Co", "quadrupole_coupling_size_MHz": 21.1, "highest_NQR_line_MHz": 4.52}, "Co3": {"Vzz_1e21_V_per_m2": 2.2, "asymmetry": 0.0, "isotope": "59Co", "quadrupole_coupling_size_MHz": 22.3, "highest_NQR_line_MHz": 4.78}, "Ni": {"Vzz_1e21_V_per_m2": 0.88, "asymmetry": 0.0, "isotope": "61Ni", "quadrupole_coupling_size_MHz": 3.46, "highest_NQR_line_MHz": 1.73}}}, "structure": {"cell": {"a": 4.453, "c": 6.304}, "sites": [["Sc", "4i", 0, 0.5, 0.2468], ["Co", "1a", 0, 0, 0], ["Co", "1b", 0, 0, 0.5], ["Co", "1c", 0.5, 0.5, 0], ["Ni", "1d", 0.5, 0.5, 0.5]], "relaxed_in": "r²SCAN", "starting_structure": "a calculated one from the Alexandria database"}, "ground_state": {"method": "r²SCAN", "program": "our DFT code", "energy_above_hull_meV_per_atom": 0, "magnetic_order": "ferromagnetic"}, "notes_on_the_results": {"notes": ["At Sc, a coarser mesh of k-points changes the gradient by 5%.", "At Co1, Co2, Co3 and Ni, a coarser mesh of k-points may change the gradient by up to a quarter, or by 0.04 × 10²¹ V/m² where it is small."]}, "run_times": {"this_property": ["Our DFT code, r²SCAN single point with electric field gradients, 2 runs (8 atoms, spin-polarised): 45 s (1,372 k-points) and 59 s (2,916 k-points) on 16 vCPUs (AMD EPYC)."]}}